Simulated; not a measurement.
{"material": "LaAl₀.₅Sc₀.₅O₃/BaGeO₃ on LaAl₀.₅Sc₀.₅O₃(001)", "family": "junctions of perovskite oxides", "design": {"substrate": "LaAl0.5Sc0.5O3", "face": "001", "first": "LaAl0.5Sc0.5O3", "second": "BaGeO3"}, "method": "PAW at 520 eV. Each layer is relaxed in r²SCAN as a strained bulk crystal. Its band edges are those of a dielectric-dependent hybrid, which is PBE0 with its share of exact exchange set once to the inverse of the layer's electronic permittivity in r²SCAN. r²SCAN adds the shifts from a finer k-mesh and from spin–orbit coupling. The potentials at the atoms of an r²SCAN superlattice line up the two layers, whose middles are held while the interfaces relax, and the barriers are the mean of its two interfaces'.", "check_against_measurements": {"summary": "The barrier for holes was compared with five measured junctions (Schafranek et al., 2011; Treske et al., 2015; Baniecki et al., 2017; Kim et al., 2019; Hoffmann et al., 2026), which are too few for a verdict. Two of the five are photoemission values that their authors think 0.3 and 0.4 eV too small, and two more junctions were left out since laboratories disagree. Its mean error was 0.58 eV in a value, more than the measured values' mean size of 0.34 eV, and 0.43 eV in a change between two junctions, which beats predicting no change (0.73 eV) only through one of the five. Two barriers calculated as 1.1 eV were measured as 0.16 and 0.30 eV, and one calculated as −0.54 eV as 0.15 eV. HSE06, which hadn't been chosen beforehand, did better on the same five, with 0.37 eV in a value and 0.16 eV in a change. The barrier for electrons did worse than predicting no change, with a mean error of 1.2 eV on six junctions, whose values were derived from valence offsets and gaps, or from tunnelling fits that their authors call underestimates (Kim et al., 2017 and 2019; Cho et al., 2021). Alloys and the gaps are unchecked.", "properties": {"barrier for holes": {"bar": "missed, with too few cases, an error in a change of 0.43 eV, against a bar of 0.35 and 0.73 for predicting no change, and an error in a value of 0.58 eV, against a bar of 0.17", "least_change_taken_as_resolved": "0.75 eV"}}, "failed": {"barrier for electrons": "an error in a change of 0.83 eV, against a bar of 0.13 and 0.27 for predicting no change"}}, "no_result": "A layer has next to no gap in r²SCAN, so it has no permittivity to set the hybrid by.", "run_times": ["r²SCAN relaxation of a strained layer in the DFT code, 4 runs (20 atoms): 18 to 48 s each on 16 vCPUs (AMD EPYC).", "r²SCAN bands and permittivity of a strained layer in the DFT code (20 atoms): 53 s on 16 vCPUs (AMD EPYC).", "r²SCAN bands and permittivity of a strained layer in the DFT code, with no result: 15 s on 16 vCPUs (Intel Xeon).", "r²SCAN relaxation of the superlattice (120 atoms): 318 s on 16 vCPUs (Intel Xeon)."]}